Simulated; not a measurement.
{"formula": "BaCaGa4O8", "space_group": "Imm2", "property": "self-trapping of a carrier as a small polaron", "of": {"carrier": "electron"}, "method": {"name": "r²SCAN supercell at one k-point, searched from several distortions in PBEsol, with the carrier's self-interaction avoided by taking its energy from an orbital of the distorted, neutral cell and its forces from a run with a twentieth of it, and corrected for the cell's size", "program": "VASP 6.6.1, with our DFT code for the permittivities, and pydefect 0.10.1 for the correction", "known_error": "In 34 cases in oxides and halides, of which only three were free holes, it agreed with measurement on whether a carrier traps itself."}, "notes": ["A starting distortion around a single atom was calculated for Ga, and for no other element.", "Only a few of the crystal's bonds and sites were distorted, so a trap elsewhere isn't ruled out.", "The remaining notes are on the crystal's structure and ground state.", "The gap in r²SCAN is typically 20 to 30% too narrow, by our tests."], "values": {"trapping_energy_eV": 0.0}, "structure": {"cell": {"a": 8.235, "b": 9.185, "c": 5.159}, "sites": [["Ba", "2a", 0, 0, 0], ["Ca", "2b", 0, 0.5, 0.4207], ["Ga", "8e", 0.2084, 0.3325, 0.9495], ["O", "4c", 0.1925, 0, 0.5633], ["O", "4d", 0, 0.3262, 0.0786], ["O", "8e", 0.2047, 0.3345, 0.5918]], "relaxed_in": "r²SCAN", "starting_structure": "a measured one from the Crystallography Open Database"}, "ground_state": {"method": "r²SCAN", "program": "our DFT code", "energy_above_hull_meV_per_atom": 0, "magnetic_order": "none"}, "notes_on_the_results": {"notes": ["The supercell has 56 atoms, and its images lie 9.7 Å apart. In that cell, at one mean-value k-point, away from Γ, VASP relaxed two starting distortions with PBEsol, in which none bound the electron, and then the likeliest of them with r²SCAN. In r²SCAN, at that k-point, the undistorted cell's lowest empty orbital is 58% on O and 35% on Ga, counting only what lies within spheres about the atoms, which would miss much of it if it is s-like.", "No self-trapped electron was found. Held on and around one Ga (one with 4 O neighbours), it costs 0.78 eV more than a free electron at the conduction-band bottom, and is on the verge of spreading out. So the trapping energy is given as 0. A large polaron, wider than the cell, isn't ruled out."]}, "run_times": {"this_property": ["Our DFT code, r²SCAN single point (14 atoms, 45 k-points): 12 s on 4 vCPUs (Intel Xeon).", "Our DFT code, r²SCAN DFPT Γ-point phonons, permittivity and Born charges with their ground state (14 atoms, 45 k-points, further k-points of its own for the field's response): 32 s on 16 vCPUs (AMD EPYC).", "pydefect, finite-size charge corrections: 4 s on 4 vCPUs (AMD EPYC)."]}}